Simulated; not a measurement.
{"formula": "FrRhH4", "space_group": "C2/c", "property": "spin–orbit splittings at the band edges", "method": {"name": "r²SCAN with spin–orbit coupling", "program": "dft", "known_error": "In our tests on 11 semiconductors with no atom heavier than tellurium, r²SCAN's split-off energies were typically 5% under the measured ones (in Carrier and Wei, arXiv:cond-mat/0403409), while its gaps are usually too narrow, and its spin splittings have had only one test against measurement (Sakano et al., arXiv:1205.3005)."}, "notes": ["The bands, and so the gap, were made self-consistent with spin–orbit coupling, with no atom moved.", "The crystal has an inversion, which with time reversal keeps every level twofold, so no band's spins are split.", "Coordinates of k are in the reciprocal axes of the conventional cell.", "The remaining notes are on the crystal's structure and ground state.", "Nearly all the compounds of Fr from which the hull is built are copies of like elements' compounds, so a missing competing phase is likelier than usual.", "The gap in r²SCAN is typically 20 to 30% too narrow, by our tests."], "structure": {"cell": {"a": 6.499, "b": 13.127, "c": 4.913, "beta": 94.03}, "sites": [["Fr", "4e", 0, 0.1462, 0.25], ["Rh", "4e", 0, 0.4542, 0.25], ["H", "8f", 0.1102, 0.3658, 0.4144], ["H", "8f", 0.1516, 0.4526, 0.9829]], "relaxed_in": "r²SCAN", "starting_structure": "a guess, made by putting other elements into another crystal's structure, with its cell estimated from like compounds, by learned potentials and a fit to DFT's volumes"}, "values": {"r²SCAN_gap_without_the_coupling_eV": 1.21, "r²SCAN_gap_with_the_coupling_eV": 1.21, "valence_top_at": "near k = (0.64, 0, −0.4)", "conduction_bottom_at": "near k = (0.64, 0, −0.36)", "valence_spin_splitting_meV": 0, "valence_spin_splitting_coefficient_α_eV_Å": 0, "conduction_spin_splitting_meV": 0, "conduction_spin_splitting_coefficient_α_eV_Å": 0}, "ground_state": {"method": "r²SCAN", "program": "dft", "energy_above_hull_meV_per_atom": 47, "magnetic_order": "none"}, "notes_on_the_results": {"notes": ["Without the coupling, neither edge is a threefold level that lies clear of the other bands, so no split-off energy is given."]}, "run_times": {"this_property": ["r²SCAN+SOC single point with band energies (12 atoms, 45 k-points, with a search for the band edges over many further k-points): 3.0 min on 16 vCPUs (Intel Xeon)."]}}